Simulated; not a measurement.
{"formula": "Hf3NbC2N2", "space_group": "R-3m", "property": "surface energy and work function", "of": {"face": "(0 1 -1 8)", "termination": "Hf3NbC2N2, with Hf3NbC2N2 at 2.27 Å beneath it as cut"}, "method": {"name": "r²SCAN on a slab", "program": "dft", "known_error": "In our r²SCAN tests, work functions were 0.2 eV too low on average and up to 0.7 (37 faces of 16 crystals), and five elements' mean surface energies within 21% of measurement; compounds' are untested."}, "notes": ["The surface stress is rough: in our test on one face of a metal, it went from 0.8 to 1.9 N/m with the mesh and the thickness.", "The cut breaks 24.2 Hf–Hf (3.22 to 3.27 Å), 9.7 Hf–N (2.26 to 2.33 Å), 9.7 Hf–Nb (3.16 Å), 4.8 Hf–C (2.24 Å), 4.8 Nb–C (2.27 Å) and 4.8 Nb–Nb (3.22 Å) bonds per nm², for the two new faces together.", "The slab is bare and stoichiometric. A learned potential (PET-OMat) chose its cut and starting positions, from which r²SCAN relaxed it. A reconstruction may have been missed, and no other thickness was tried.", "The values leave out spin–orbit coupling."], "values": {"surface_energy_J_per_m2": 1.72, "work_function_eV": 2.69, "tensile_surface_stress_averaged_over_directions_N_per_m": 3.6, "outer_atoms_move_out_from_slab_middle_A": {"Hf": -0.1, "N": 0.0, "C": 0.05, "Nb": -0.16}}, "structure": {"cell": {"a": 3.218, "c": 31.453}, "sites": [["Hf", "3a", 0, 0, 0], ["Hf", "6c", 0, 0, 0.2479], ["Nb", "3b", 0, 0, 0.5], ["C", "6c", 0, 0, 0.1253], ["N", "6c", 0, 0, 0.374]], "relaxed_in": "r²SCAN", "starting_structure": "a calculated one, made by putting other elements into a structure from the Materials Project or the Crystallography Open Database and relaxing it with the learned potential PET-OMat", "slab": {"atoms": 40, "thickness_A": 11.4, "surface_cell": {"a": 3.22, "b": 12.85, "gamma": 90.0}}}, "ground_state": {"method": "r²SCAN", "program": "dft", "energy_above_hull_meV_per_atom": 14, "magnetic_order": "none"}, "run_times": {"this_property": ["The learned potential PET-OMat, first guess at the structure, which DFT may not use (8 atoms): 8 s on 4 vCPUs (Intel Xeon).", "The learned potential PET-OMat, screening and relaxations of candidate slabs, 3 runs (at most 112 atoms): from 23 s (1 face) to 3.3 min (14 faces) on 16 vCPUs (AMD EPYC), summing to 4.6 min.", "r²SCAN relaxation in a fixed cell, 4 runs (cell with vacuum): from 28 s (16 atoms, 84 k-points, 5 steps) to 4.7 min (64 atoms, 24 k-points, 7 steps) on 16 vCPUs, summing to 10 min.", "r²SCAN relaxation in a fixed cell (8 atoms, 144 k-points, cell with vacuum, 5 steps): 36 s on 4 vCPUs (Intel Xeon).", "r²SCAN single point, 8 runs: from 12 s (16 atoms, 170 k-points, cell with vacuum) to 4.2 min (64 atoms, 54 k-points, cell with vacuum) on 16 vCPUs, summing to 14 min.", "r²SCAN single point, 2 runs (8 atoms): 35 s (289 k-points, cell with vacuum) and 1.8 min (2,023 k-points) on 4 vCPUs (Intel Xeon).", "Together these used 8.0 vCPU-hours.", "These runs were for 5 cuts of its faces together."]}}